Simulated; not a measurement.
{"defect": "interstitial O", "place": "4.8 Å into the amorphous SiO₂ from interface 1, orthorhombic Hf₀.₅Zr₀.₅O₂(100) under amorphous SiO₂", "stack": "orthorhombic Hf₀.₅Zr₀.₅O₂(100) on amorphous SiO₂", "series": ["interstitial O in a stack of orthorhombic Hf₀.₅Zr₀.₅O₂(100) on amorphous SiO₂, by its depth at interface 1, orthorhombic Hf₀.₅Zr₀.₅O₂(100) under amorphous SiO₂", "interstitial O beside site 149 in a stack of orthorhombic Hf₀.₅Zr₀.₅O₂(100) on amorphous SiO₂, and in stacks of the same bonding, by the share of Zr among Hf and Zr"], "model": "The clean cell has 261 atoms and is 11.3 × 11.3 Å in the plane. It repeats 13 Å of orthorhombic Hf₀.₅Zr₀.₅O₂ and 13 Å of amorphous SiO₂, with no vacuum. The periodic stack has 13 Å of orthorhombic Hf₀.₅Zr₀.₅O₂(100), at its own lattice, and 13 Å of amorphous SiO₂, with two abrupt interfaces and no hydrogen. The crystal's longest axis is normal to the interfaces, so it is polarised along them, and not across them. The glass was melted and quenched between the crystal's faces, with springs to keep the crystal whole, on the learned potential NEP89, and then annealed on the learned potential PET-MAD, while a restraint kept the layers from polarising along the normal. This one was chosen from 8 that r²SCAN relaxed, by their energies, gaps, built-in fields and odd coordinations. It was made with Hf, of which Zr then replaced half, in an ordered pattern. r²SCAN aged it by keeping whichever of 252 local disturbances lowered it, and relaxed its atoms and its period. It is one model of many possible local structures.", "method": "Plane-wave PAW DFT in our DFT code, with waves that fade out about a cutoff of 510 eV and end at 561, the one k-point (¼, ¼, ¼) and 0.01 eV of Gaussian smearing. The meta-GGA r²SCAN and the screened hybrid HSE06 each relaxed all the atoms, at a fixed lattice. The learned potential PET-MAD, which knows no charge, relaxed 76 starts near this site and proposed 31 forms. Rough neutral single points, and then the relaxed states' orbitals, suggested which charges could be stable with the Fermi level between about -0.6 and 6.9 eV on HSE06's scale below. No charge past ±4 was tried, nor past ±2 in a cell that differs from the clean one only by an O atom or an added H. r²SCAN relaxed the likeliest forms, and some that were built by rule, with the charge +2, +1, 0, −1 or −2. In each charge that it held, it also relaxed any new form among the lowest two that another learned potential found from those forms and 32 or more distortions. That search had two rounds, whose starts and forms are counted together, repeats included. The second had more and other distortions, and handed up to twice as many forms to r²SCAN. HSE06 relaxed the lowest of them and further starts, with the charge +1, 0, −1 or −2. Each charge's lowest state was then solved again, in every functional, with a free spin and a search for lower electronic states. A charge counts only if it stays at the defect. Its periodic images are removed by this study's own solution of Komsa and Pasquarello's model, with a Gaussian charge and a fitted dipole between layers of calculated permittivity, lined up at the far atoms. As a check, HSE06 relaxed each state again in a cell of twice the area, without that search. A layer's band edges are calculated apart, in the same functional on a k-mesh, and lined up by the potential at its inner atoms. They are the bulk material's, and lack a thin layer's confinement, though a monolayer's are those of the lone sheet. A crystal's have r²SCAN's shift from spin–orbit coupling, which nothing else has, and a glass's lie in the tails of its bands. No energy has vibrations or temperature.", "known_errors": "Against 10 measured levels of dangling bonds at Si and SiC under SiO₂, HSE06 was 0.58 eV off on average (28% of the gap). That failed our check, as it did no better between like cases than predicting no change. On Si its +1/0 levels were on average 0.31 eV too low (28%), and its 0/−1 levels 0.13 eV too high (12%). On SiC those of a C adatom over a second-layer C, which may not be the measured centre, were 2.01 eV too high (62%). Against 46 measured levels of main-group defects in bulk crystals, placed in the middle of such stacks' channels, HSE06 gave a value for 43, and was 0.13 eV off on average (7% of the gap). That missed our marks, but beat predicting no change between like cases. Against 24 measured levels of transition metals placed likewise, HSE06 was 0.18 eV off on average (13% of the gap). That passed our check. Against 9 measured levels in insulators, which are less surely assigned, HSE06 gave a value for 7, and was 0.54 eV off on average (8% of the insulator's calculated gap), mostly too low. That missed our marks, but beat predicting no change between like cases. Against 36 measured valence offsets at insulators, HSE06 was 0.73 eV off on average (36% of their size), mostly too low. That missed our marks, but beat predicting no change between like cases. HSE06's isotropic hyperfine couplings were a median of 22% from 9 measured ones. That missed our marks, but beat predicting no change between like cases. A 4×4 k-mesh moved r²SCAN's formation energies of seven defects by up to 0.03 eV (about 1%) in a stack on Si that is 12 Å wide, and a Si vacancy's by 0.18 eV (about 5%) in one of 11 Å. The search for forms had one round unless the method says two, and it can miss a lower one, above all in a glass. After one round, a harder search put some charge over 0.1 eV lower in r²SCAN in 18 of 70 random defects, by 0.55 eV on average (19% of those formation energies) and up to 1.3. After two, a third round did so in 8 of 50 others, by 0.47 eV on average (23% of those formation energies) and up to 1.0. A state with fewer than two unpaired electrons had our DFT code's light search for lower electronic states, and its standard one lowered none of 180 such states. In 139 defects, VASP's r²SCAN levels on the same structures differed by 0.02 eV on average (0.8% of the first layer's HSE06 gap).", "notes": ["In HSE06's charge 0 the added atom has displaced one of the stack's own, which leaves O224 as the interstitial. ", "In HSE06's charge −1 and −2 the added atom has pushed one of the stack's own over 2 Å away. The place given is the added atom's, and the trap may lie several Å from it.", "The defect may have further levels in its own layer's wider gap, since a charge whose orbital lies in the bands of orthorhombic Hf₀.₅Zr₀.₅O₂ can't be kept on it here.", "In charge −1 it lies 5.4 Å into the amorphous SiO₂ from interface 2, orthorhombic Hf₀.₅Zr₀.₅O₂(100) over amorphous SiO₂.", "In charge −2 it lies 5.3 Å into the amorphous SiO₂ from interface 2, orthorhombic Hf₀.₅Zr₀.₅O₂(100) over amorphous SiO₂."], "conventions": "Edges, levels and orbitals count from each functional's own valence edge of orthorhombic Hf₀.₅Zr₀.₅O₂, where that layer comes nearest to the defect. A formation energy has the Fermi level there, and exchanges atoms with O₂ molecules. Atoms keep their numbers in the clean stack. The near atoms' places count from the defect's centre, with z across the layers. Each is at its periodic image nearest that, so a bond may cross the cell's edge. An IAO charge is an atom's charge in our DFT code's intrinsic atomic orbitals. A distortion includes any shift of whole layers against each other, which so small a cell can exaggerate.", "band_edges_eV": {"HSE06": {"orthorhombic Hf₀.₅Zr₀.₅O₂": {"valence": 0.0, "conduction": 5.57}, "amorphous SiO₂": {"valence": -0.6, "conduction": 6.87}}, "HISS": {"orthorhombic Hf₀.₅Zr₀.₅O₂": {"valence": 0.0, "conduction": 6.44}, "amorphous SiO₂": {"valence": -0.64, "conduction": 7.9}}, "TASK": {"orthorhombic Hf₀.₅Zr₀.₅O₂": {"valence": 0.0, "conduction": 5.2}, "amorphous SiO₂": {"valence": -0.59, "conduction": 7.9}}, "r²SCAN": {"orthorhombic Hf₀.₅Zr₀.₅O₂": {"valence": 0.0, "conduction": 4.45}, "amorphous SiO₂": {"valence": -0.51, "conduction": 5.85}}, "G₀W₀ from HSE06, in the bulk crystal, on HSE06's scale, with no like correction to the defect's levels": {"known_error": "G₀W₀'s edges aren't shown to be better than the hybrids'. It has no vertex terms or vibrations, its gap of Si is 1.41 eV, or 26% over the 1.12 measured at room temperature, and a start from r²SCAN made seven crystals' gaps 6 to 15% narrower.", "orthorhombic Hf₀.₅Zr₀.₅O₂": {"valence": -0.77, "conduction": 5.62}}}, "lowest held charges as the Fermi level rises through the gap of orthorhombic Hf₀.₅Zr₀.₅O₂": {"HSE06": ["0", "−2"], "HISS": ["0", "−2"], "TASK": ["0", "−1", "−2"], "r²SCAN": ["0", "−1", "−2"]}, "charge_transition_levels": [{"charges": "0/−1", "eV": {"HSE06": 3.35, "HISS": 4.09, "TASK": 2.13, "r²SCAN": 2.3}, "against orthorhombic Hf₀.₅Zr₀.₅O₂": {"in the gap": ["HSE06", "HISS", "TASK", "r²SCAN"]}, "in_HSE06": {"both_charges_can_be_the_lowest": false, "mass_weighted_distortion_angstrom_root_u": 19.8, "note": "The two charges differ in their bonds, so the distortion and any relaxation energy include that rebonding, which may have a barrier.", "from the edges of orthorhombic Hf₀.₅Zr₀.₅O₂, eV": {"over_valence": 3.35, "under_conduction": 2.22}, "from the edges of amorphous SiO₂, eV": {"over_valence": 3.95, "under_conduction": 3.53}, "eV in a cell of twice the area": 3.3}}, {"charges": "0/−2", "eV": {"HSE06": 3.21, "HISS": 3.91, "TASK": 2.26, "r²SCAN": 2.33}, "against orthorhombic Hf₀.₅Zr₀.₅O₂": {"in the gap": ["HSE06", "HISS", "TASK", "r²SCAN"]}, "in_HSE06": {"both_charges_can_be_the_lowest": true, "mass_weighted_distortion_angstrom_root_u": 20.1, "note": "The two charges differ in their bonds, so the distortion and any relaxation energy include that rebonding, which may have a barrier.", "from the edges of orthorhombic Hf₀.₅Zr₀.₅O₂, eV": {"over_valence": 3.21, "under_conduction": 2.35}, "from the edges of amorphous SiO₂, eV": {"over_valence": 3.81, "under_conduction": 3.66}, "eV in a cell of twice the area": 3.21}}, {"charges": "−1/−2", "eV": {"HSE06": 3.08, "HISS": 3.73, "TASK": 2.4, "r²SCAN": 2.36}, "against orthorhombic Hf₀.₅Zr₀.₅O₂": {"in the gap": ["HSE06", "HISS", "TASK", "r²SCAN"]}, "in_HSE06": {"both_charges_can_be_the_lowest": false, "mass_weighted_distortion_angstrom_root_u": 2.9, "from the edges of orthorhombic Hf₀.₅Zr₀.₅O₂, eV": {"over_valence": 3.08, "under_conduction": 2.49}, "from the edges of amorphous SiO₂, eV": {"over_valence": 3.67, "under_conduction": 3.8}, "at the fixed atoms of charge −1": {"vertical_level_eV": 5.16, "relaxation_energy_eV": 2.08}, "at the fixed atoms of charge −2": {"vertical_level_eV": 1.42, "relaxation_energy_eV": 1.65}, "eV in a cell of twice the area": 3.12}}], "U = E(q+1) + E(q−1) − 2E(q), in eV, by q": {"−1": {"HSE06": -0.27, "HISS": -0.36, "TASK": 0.27, "r²SCAN": 0.06}}, "charge_states": [{"charge": "0", "formation_energy_eV": {"HSE06": 1.84, "HISS": 1.86, "r²SCAN": 1.78}, "in_HSE06": {"net_spin_moment_mu_B": 0, "atoms": [{"atom": "O262", "bonds_angstrom": {"Si185": 1.596, "Si156": 1.604}, "bond_angles_degrees": [136.2], "iao_charge": -0.9}, {"atom": "Si156", "bonds_angstrom": {"O220": 1.6, "O262": 1.604, "O146": 1.618, "O215": 1.623}, "bond_angles_degrees": [104.0, 108.3, 108.4, 108.9, 109.2, 117.8], "iao_charge": 1.83, "iao_charge_in_the_clean_stack": 1.84}, {"atom": "O224", "bonds_angstrom": {"O194": 1.433, "Si185": 1.654}, "bond_angles_degrees": [106.3], "iao_charge": -0.48, "iao_charge_in_the_clean_stack": -0.91}, {"atom": "Si185", "bonds_angstrom": {"O262": 1.596, "O209": 1.612, "O149": 1.624, "O224": 1.654}, "bond_angles_degrees": [97.8, 105.2, 109.1, 110.0, 116.0, 119.2], "iao_charge": 1.84, "iao_charge_in_the_clean_stack": 1.84}, {"atom": "O194", "bonds_angstrom": {"O224": 1.433, "Si181": 1.648}, "bond_angles_degrees": [106.8], "iao_charge": -0.49, "iao_charge_in_the_clean_stack": -0.92}], "new_bonds_angstrom": {"Si156–O262": 1.6, "Si185–O262": 1.6, "O194–O224": 1.43}, "broken_bonds_angstrom": {"Si156–O224": 3.07, "Si185–O194": 2.47}, "largest_move_of_a_host_atom_angstrom": {"within 5 Å": 1.92, "beyond": 0.27}, "included_correction_for_periodic_images_eV": 0.0, "near_atoms_angstrom": {"O262": [0.0, 0.0, 0.0], "Si185": [-0.87, -0.3, -1.31], "Si156": [0.4, 1.3, 0.85], "O224": [-0.81, 1.21, -1.97], "O220": [1.88, 1.1, 1.42], "O146": [-0.63, 1.46, 2.09], "O149": [-2.31, -0.92, -0.89], "O209": [-0.23, -1.36, -2.34], "O215": [0.48, 2.72, 0.07], "O259": [2.51, -1.34, 0.76], "Si152": [2.82, -0.13, 1.83], "O194": [-1.45, 1.12, -3.25], "O234": [0.2, -3.68, 1.46], "O245": [0.59, -1.9, 3.45], "Si168": [3.41, -2.16, -0.33], "O226": [-3.43, 1.54, -1.61], "Si163": [-0.41, 2.64, 3.17], "Si181": [-2.92, 1.85, -3.1]}}, "change of HSE06's formation energy in a cell of twice the area, eV": 0.02, "higher_forms_without_the_electronic_search": {"HSE06": [{"eV_higher": 0.15, "net_spin_moment_mu_B": 0, "new_bonds_angstrom": {"O149–O262": 1.43, "Si185–O262": 1.66}, "broken_bonds_angstrom": {"O149–Si185": 2.61}}], "r²SCAN": [{"eV_higher": 0.08, "net_spin_moment_mu_B": 0, "new_bonds_angstrom": {"O149–O262": 1.46, "Si185–O262": 1.66}, "broken_bonds_angstrom": {"O149–Si185": 2.63}}, {"eV_higher": 0.15, "net_spin_moment_mu_B": 0, "new_bonds_angstrom": {"O149–O194": 1.46, "Si182–O262": 1.63, "Si185–O262": 1.63}, "broken_bonds_angstrom": {"O149–Si182": 3.6, "Si185–O194": 2.75}}, {"eV_higher": 0.33, "net_spin_moment_mu_B": 0, "new_bonds_angstrom": {"Si184–O262": 1.64, "O221–O262": 1.49}, "broken_bonds_angstrom": {"Si184–O221": 2.3}}, {"eV_higher": 0.45, "net_spin_moment_mu_B": 0, "new_bonds_angstrom": {"O148–O149": 1.49, "Si182–O262": 1.61, "Si185–O262": 1.62}, "broken_bonds_angstrom": {"O148–Si182": 2.46, "O149–Si185": 4.02}}, {"eV_higher": 0.67, "net_spin_moment_mu_B": 0, "new_bonds_angstrom": {"Si173–O262": 1.64, "O228–O262": 1.47}, "broken_bonds_angstrom": {"Si173–O228": 2.36}}, {"eV_higher": 0.85, "net_spin_moment_mu_B": 2, "new_bonds_angstrom": {"Si173–O262": 1.62, "Si182–O262": 1.61}, "broken_bonds_angstrom": {"O148–Si173": 3.24, "O148–Si182": 3.4}}, {"eV_higher": 1.05, "net_spin_moment_mu_B": 0, "new_bonds_angstrom": {"Si167–O262": 1.73, "O228–O262": 1.54}}]}}, {"charge": "−1", "formation_energy_eV": {"HSE06": 5.19, "HISS": 5.95, "r²SCAN": 4.08}, "in_HSE06": {"net_spin_moment_mu_B": 1, "atoms": [{"atom": "O262", "bonds_angstrom": {"Si173": 1.597, "Si167": 1.613}, "bond_angles_degrees": [147.0], "iao_charge": -0.92}, {"atom": "O228", "bonds_angstrom": {"Si183": 1.697, "Si186": 1.986}, "bond_angles_degrees": [157.6], "iao_charge": -0.55, "iao_charge_in_the_clean_stack": -0.93}, {"atom": "Si167", "bonds_angstrom": {"O204": 1.604, "O262": 1.613, "O202": 1.624, "O234": 1.625}, "bond_angles_degrees": [101.0, 106.1, 108.7, 110.3, 114.3, 116.5], "iao_charge": 1.81, "iao_charge_in_the_clean_stack": 1.86}, {"atom": "Si173", "bonds_angstrom": {"O262": 1.597, "O221": 1.605, "O148": 1.61, "O231": 1.61}, "bond_angles_degrees": [105.1, 107.5, 108.8, 109.2, 112.0, 114.4], "iao_charge": 1.86, "iao_charge_in_the_clean_stack": 1.87}], "new_bonds_angstrom": {"Si167–O262": 1.61, "Si173–O262": 1.6, "Si183–O228": 1.7, "Si186–O228": 1.99}, "broken_bonds_angstrom": {"Si167–O228": 2.46, "Si173–O228": 4.21}, "largest_move_of_a_host_atom_angstrom": {"within 5 Å": 3.18, "beyond": 0.33}, "hirshfeld_spins": {"O228": 0.69, "O204": 0.21}, "hyperfine_couplings_MHz": [{"atom": "O228", "isotope": "O-17", "isotropic": -49.5, "principal_values": [-295.0, 72.9, 73.5]}, {"atom": "O204", "isotope": "O-17", "isotropic": -13.5, "principal_values": [-96.1, 27.8, 27.9]}, {"atom": "Si183", "isotope": "Si-29", "isotropic": 35.4, "principal_values": [33.4, 36.1, 36.7]}, {"atom": "O215", "isotope": "O-17", "isotropic": -16.3, "principal_values": [-23.2, -13.1, -12.7]}], "localised_orbitals": [{"eV": 4.29, "spin": "down", "filling": 0.0, "share_on_the_near_atoms": 0.95, "largest_shares": {"O228": 0.67, "O204": 0.21}}], "included_correction_for_periodic_images_eV": 0.14, "near_atoms_angstrom": {"O224": [-0.15, 0.25, -0.35], "Si156": [0.26, 1.41, 0.68], "Si185": [-1.03, -0.24, -1.57], "O220": [1.72, 1.1, 1.28], "O146": [-0.71, 1.44, 1.99], "O149": [-2.36, -0.96, -0.96], "O209": [-0.26, -1.39, -2.39], "O215": [0.3, 2.81, -0.06], "O259": [2.43, -1.32, 0.72], "O194": [-1.36, 0.96, -2.64], "Si152": [2.7, -0.06, 1.75], "O234": [-0.17, -3.0, 1.55], "Si168": [3.32, -2.19, -0.33], "O245": [0.51, -1.68, 3.63], "O202": [-0.28, -3.9, -1.02], "Si163": [-0.52, 2.7, 3.0], "O226": [-3.52, 1.48, -1.54], "Si167": [-0.52, -4.23, 0.55], "Si183": [0.6, 4.32, 0.64], "O148": [-3.77, -3.25, -0.87], "O262": [-2.09, -4.56, 0.77], "O228": [-0.12, 5.03, -0.72], "O204": [0.52, -5.34, 1.06], "Si173": [-3.6, -4.16, 0.44], "Si186": [-0.38, -5.03, -2.22], "O221": [-4.17, -3.26, 1.65], "O231": [-4.43, -5.52, 0.26]}}, "change of HSE06's formation energy in a cell of twice the area, eV": -0.04, "higher_forms_without_the_electronic_search": {"r²SCAN": [{"eV_higher": 0.32, "net_spin_moment_mu_B": 1, "new_bonds_angstrom": {"Si173–O262": 1.76, "Si182–O262": 1.58}, "broken_bonds_angstrom": {"O148–Si182": 2.75}}, {"eV_higher": 0.41, "net_spin_moment_mu_B": 1, "new_bonds_angstrom": {"Si182–O262": 1.67}}, {"eV_higher": 0.44, "net_spin_moment_mu_B": 1, "new_bonds_angstrom": {"Si167–O262": 2.0, "Si182–O262": 1.74}}, {"eV_higher": 0.51, "net_spin_moment_mu_B": 1, "new_bonds_angstrom": {"Si167–O262": 1.71}}]}}, {"charge": "−2", "formation_energy_eV": {"HSE06": 8.27, "HISS": 9.68, "r²SCAN": 6.44}, "in_HSE06": {"net_spin_moment_mu_B": 0, "atoms": [{"atom": "O262", "bonds_angstrom": {"Si173": 1.586, "Si167": 1.633}, "bond_angles_degrees": [146.3], "iao_charge": -0.92}, {"atom": "Si167", "bonds_angstrom": {"O204": 1.599, "O202": 1.625, "O262": 1.633, "O234": 1.652}, "bond_angles_degrees": [98.1, 102.9, 108.5, 110.3, 117.3, 118.0], "iao_charge": 1.78, "iao_charge_in_the_clean_stack": 1.86}, {"atom": "O228", "bonds_angstrom": {"Si183": 1.642, "Si186": 1.696}, "bond_angles_degrees": [152.3], "iao_charge": -0.95, "iao_charge_in_the_clean_stack": -0.93}, {"atom": "Si173", "bonds_angstrom": {"O262": 1.586, "O148": 1.611, "O231": 1.614, "O221": 1.614}, "bond_angles_degrees": [103.6, 108.3, 108.9, 109.1, 111.0, 115.9], "iao_charge": 1.86, "iao_charge_in_the_clean_stack": 1.87}], "new_bonds_angstrom": {"Si167–O262": 1.63, "Si173–O262": 1.59, "Si183–O228": 1.64, "Si186–O228": 1.7}, "broken_bonds_angstrom": {"Si167–O228": 2.41, "Si173–O228": 4.08}, "largest_move_of_a_host_atom_angstrom": {"within 5 Å": 3.09, "beyond": 0.43}, "localised_orbitals": [{"eV": 2.41, "spin": "both", "filling": 1.0, "share_on_the_near_atoms": 0.89, "largest_shares": {"O228": 0.57, "O204": 0.17}}], "included_correction_for_periodic_images_eV": 0.55, "near_atoms_angstrom": {"O224": [-0.12, 0.31, -0.37], "Si156": [0.29, 1.47, 0.66], "Si185": [-1.0, -0.22, -1.58], "O220": [1.74, 1.11, 1.28], "O146": [-0.7, 1.47, 1.98], "O149": [-2.33, -0.94, -0.95], "O209": [-0.22, -1.38, -2.39], "O259": [2.42, -1.31, 0.69], "O215": [0.35, 2.87, -0.04], "O194": [-1.35, 0.97, -2.66], "Si152": [2.68, -0.07, 1.73], "O234": [-0.2, -2.95, 1.56], "O202": [-0.26, -3.85, -0.98], "Si168": [3.32, -2.19, -0.33], "O245": [0.5, -1.73, 3.66], "Si163": [-0.56, 2.77, 2.94], "O226": [-3.51, 1.5, -1.54], "Si167": [-0.47, -4.26, 0.58], "Si183": [0.53, 4.47, 0.57], "O148": [-3.73, -3.23, -0.84], "O262": [-2.06, -4.57, 0.82], "O228": [-0.21, 5.09, -0.75], "O204": [0.58, -5.26, 1.24], "Si173": [-3.55, -4.17, 0.46], "Si186": [-0.37, -5.16, -2.04], "O221": [-4.17, -3.29, 1.66], "O231": [-4.4, -5.53, 0.24]}}, "change of HSE06's formation energy in a cell of twice the area, eV": 0.01, "higher_forms_without_the_electronic_search": {"r²SCAN": [{"eV_higher": 0.72, "net_spin_moment_mu_B": 0, "new_bonds_angstrom": {"O148–Si164": 1.73, "Si173–O262": 1.75, "Si182–O262": 1.55}, "broken_bonds_angstrom": {"O148–Si182": 3.32}}, {"eV_higher": 0.83, "net_spin_moment_mu_B": 0, "new_bonds_angstrom": {"Si161–O221": 1.89, "Si173–O202": 1.7, "Si173–O262": 1.65, "Si184–O262": 1.7, "Si186–O228": 1.6}, "broken_bonds_angstrom": {"Si173–O228": 4.24, "Si186–O202": 3.35}}, {"eV_higher": 0.86, "net_spin_moment_mu_B": 0, "new_bonds_angstrom": {"Si167–O262": 1.83, "Si173–O262": 1.84, "Si182–O262": 1.78}}, {"eV_higher": 0.96, "net_spin_moment_mu_B": 0, "new_bonds_angstrom": {"Si167–O262": 1.72, "Si182–O262": 1.67}}]}}], "to_add_to_HSE06's_formation_energies_eV": {"with O from amorphous SiO₂ that is in equilibrium with the element Si": 4.29}, "charges_tried_and_not_held": {"HSE06": {"+1": "the charge or a change of bonds went elsewhere in the stack"}, "r²SCAN": {"+2": "a hole lay in the stack's own filled states, wholly or in part", "+1": "the charge or a change of bonds went elsewhere in the stack"}}, "agreement_of_the_functionals": {"formation_energies_of_one_sign": "3 of 3"}, "run_times": ["r²SCAN relaxation in our DFT code, 34 runs (261 to 262 atoms): 148 to 2,842 s each on 16 vCPUs (AMD EPYC, AMD EPYC 9755, Intel Xeon, Intel Xeon 6975P-C).", "search of the defect's forms with the learned potential PET-MAD, 2 runs (262 atoms): 575 to 730 s each on 16 vCPUs (AMD EPYC).", "r²SCAN single point with a search for lower states in our DFT code, 4 runs (261 to 262 atoms): 239 to 626 s each on 16 vCPUs (AMD EPYC, Intel Xeon).", "r²SCAN rough single points on the proposed forms in our DFT code, 8 runs (262 atoms): 124 to 552 s each on 16 vCPUs (AMD EPYC, Intel Xeon).", "relaxations with a learned potential, and not DFT, 6 runs (262 atoms): 8 to 9 s each on one shared H100.", "r²SCAN relaxation in our DFT code, 5 runs (261 to 262 atoms): 17 to 42 s each on one H100.", "r²SCAN single point with a search for lower states in our DFT code (262 atoms): 17 s on one H100.", "HSE06 relaxation in our DFT code (261 atoms): 552 s on 16 vCPUs (AMD EPYC).", "HSE06 single point with a search for lower states in our DFT code (261 atoms): 51 s on one H200.", "HSE06 relaxation in our DFT code, 8 runs (262 to 523 atoms): 23 to 140 s each on one H100.", "HSE06 single point with a search for lower states in our DFT code, 6 runs (262 atoms): 54 to 234 s each on one H100.", "HISS single point with a search for lower states in our DFT code, 4 runs (261 to 262 atoms): 71 to 76 s each on one H100.", "TASK single point with a search for lower states in our DFT code, 3 runs (262 atoms): 16 to 24 s each on one H100.", "TASK single point with a search for lower states in our DFT code (261 atoms): 261 s on 16 vCPUs (AMD EPYC).", "HSE06 relaxation in our DFT code (522 atoms): 51 s on one H200."]}